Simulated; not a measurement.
{"formula": "CuInSeS", "space_group": "Cc", "property": "infrared spectrum", "method": {"name": "r²SCAN, from the harmonic vibrations at Γ and the Born charges", "program": "dft", "known_error": "In our tests of r²SCAN on 200 measured infrared and Raman lines of 41 crystals, half of the frequencies were within 1.6% and nine in ten within 7%, soft ones worst, but no intensity was compared with a measurement."}, "notes": ["By symmetry, the optical modes are 10A′ + 11A″, seen in both Raman and infrared spectra.", "Only a few kinds of bond are examined in naming a mode's motion, so it may also stretch others.", "The lines are at their harmonic, transverse frequencies. Stability away from Γ wasn't calculated. Intensities are areas, averaged over directions and for a mole of the formula as it's written. A relative one has the largest as 100. Brackets give the direction of the field that is absorbed. Only the main shares of the kinetic energy are given.", "The remaining notes are on the crystal's structure and ground state.", "r²SCAN puts Cu's and Ag's filled d levels too high, so such a compound's gap is typically 0.6 to 1.1 eV too narrow, and can close."], "caution": "Some of these results are doubtful; see the notes after them.", "values": {"infrared_active_lines": 21, "strongest_line_cm-1": null}, "structure": {"cell": {"a": 8.006, "b": 8.007, "c": 6.958, "beta": 125.06}, "sites": [["Cu", "4a", 0, 0.1088, 0], ["In", "4a", 0.0193, 0.3709, 0.4992], ["Se", "4a", 0.3713, 0.1419, 0.2489], ["S", "4a", 0.401, 0.3873, 0.7497]], "relaxed_in": "r²SCAN", "starting_structure": "a calculated one from the Open Quantum Materials Database"}, "ground_state": {"method": "r²SCAN", "program": "dft", "energy_above_hull_meV_per_atom": 2, "magnetic_order": "none"}, "notes_on_the_results": {"notes": ["In r²SCAN the least direct gap is only 0.25 eV, under our limit of 0.3 eV, below which the response to a field may not be converged. So the spectrum's numbers are only as calculated, and none but the number of lines counts as a value.", "The Born charges, as means over directions and each element's atoms, are 0.98 for Cu, 2.89 for In, −1.78 for Se and −2.09 for S. A line's dipole needn't follow from the mean Born charges, since their principal values run from −2.56 to −1.24 for Se and from −3.07 to −1.35 for S.", "The highest longitudinal wave lies at 321 cm⁻¹."]}, "run_times": {"this_property": ["r²SCAN DFPT Γ-point phonons, permittivity and Born charges with their ground state (8 atoms, 200 k-points, 847-point k-mesh for the density and further k-points of its own for the field's response): 2.6 min on 16 vCPUs (AMD EPYC)."]}}